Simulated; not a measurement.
{"formula": "Co3Pd5", "space_group": "Cmmm", "property": "orbital make-up of the electronic states", "method": {"name": "r²SCAN, with Löwdin's projections of the states", "program": "our DFT code", "known_error": "In our tests on 61 crystals, our DFT code and VASP agreed within 0.05 eV on a centre and 1 point on a share nine times in ten, but another choice of orbitals often changes a share by 10 to 60% of itself, and typically moves a centre by 0.1 eV, or by 0.3 for an early metal's d and 0.7 for a metal's p."}, "notes": ["Our DFT code projects the states on free atoms' orbitals, made orthogonal by Löwdin's method, and our own script averages over energy, so counts and shares are approximate.", "A shell's centre is the mean energy of the middle 80% of its filled states, over all its element's atoms, and its marks are the means around their 10% and 90% points. Its count includes its share of the bonds, so a formally empty shell has one too.", "Energies are from the Fermi level, and states are counted down to −12 eV. A shell may have gaps between its marks, so its centre is a mean and needn't be a level. Weight in a distant band can pull a mark far out, and the centre too.", "Densities of states are of both spins, and are converged to about 5%, except beside narrow peaks and in dips. Those at the Fermi level are averaged over about 0.1 eV, so beside a steep edge they take in its tail.", "The rest of the states lies in shells that aren't named, such as most elements' outer s, or in no orbital, as between the atoms. Most metals' empty p shells aren't projected on, so their neighbours' counts and shares take in part of that weight.", "The remaining notes are on the crystal's structure and ground state.", "r²SCAN puts the magnetic metals Cr, Fe and Co too low in energy beside many of their compounds, so one that has been made can seem unstable, most of all where that element is among its competing phases.", "r²SCAN can give a metal moments that are too large, or that the real one lacks, and can choose the wrong order."], "caution": "The crystal's structure or ground state is in some doubt; see the notes after the results.", "structure": {"cell": {"a": 7.645, "b": 7.791, "c": 3.689}, "sites": [["Co", "2a", 0, 0, 0], ["Co", "4j", 0, 0.2474, 0.5], ["Pd", "2b", 0.5, 0, 0], ["Pd", "4e", 0.25, 0.25, 0], ["Pd", "4h", 0.2375, 0, 0.5]], "relaxed_in": "r²SCAN", "starting_structure": "a guess, made by putting other elements into another crystal's structure, and relaxing or resizing it with learned potentials"}, "values": {"filled_shells": {"Co 3d": {"electrons_per_atom": 7.6, "centre_eV": -2.7, "lower_mark_eV": -4.8, "upper_mark_eV": -0.6}, "Pd 4d": {"electrons_per_atom": 9.3, "centre_eV": -3.09, "lower_mark_eV": -5.1, "upper_mark_eV": -1.0}}, "states_at_the_fermi_level_per_eV_per_atom": 0.65, "mean_states_per_eV_per_atom_in_ranges_from_the_fermi_level": {"−1.5 to 0 eV": 1.33, "−0.3 to 0 eV": 0.76, "0 to 0.3 eV": 0.71, "0 to 1.5 eV": 0.77}, "shares_at_the_fermi_level_percent": {"Co 3d": 45, "Pd 4d": 40, "the rest": 15}, "states_at_the_fermi_level_per_eV_per_atom_of_its_element": {"Co 3d": 0.78, "Pd 4d": 0.42}}, "ground_state": {"method": "r²SCAN", "program": "our DFT code", "energy_above_hull_meV_per_atom": 46, "magnetic_order": "ferromagnetic"}, "notes_on_the_results": {"notes": ["Within 1.5 eV of the Fermi level the density of states, per eV and atom and averaged over about 0.1 eV, is highest (2.00) at −1.35 eV. Within 1.5 eV of the Fermi level it is lowest (0.53) at the upper end of that range.", "The remaining notes are on the crystal's structure and ground state.", "Another structure of this formula, one from Alexandria in space group P4/mmm, lies 23 meV per atom below the crystal."]}, "run_times": {"this_property": ["Our DFT code, r²SCAN single point with density of states (8 atoms, 490 k-points, 2,592-point k-mesh for the density of states, spin-polarised): 91 s on 16 vCPUs (Intel Xeon)."]}}